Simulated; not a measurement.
{"formula": "Mg4SnN4", "space_group": "P-1", "property": "elastic stiffness", "method": {"name": "r²SCAN, from the stresses under strains of about 1% with the atoms relaxed, at 0 K", "program": "dft", "known_error": "In our tests of r²SCAN on semiconductors and insulators without moments, the bulk modulus was typically 6% from the measured one (167 crystals), and the shear modulus 4%, mostly too high (57)."}, "notes": ["The constants are the independent ones, in Voigt's notation, with x along a and y in the plane of a and b.", "The first three moduli are a polycrystal's, as Hill's means of Reuss's and Voigt's bounds, and they give the sound speeds and the Debye temperature. The hydrostatic bulk modulus is a single crystal's, in the limit of zero pressure. The minimum conductivity is Cahill's estimate of what vibrations alone would carry in the same solid fully disordered, at high temperature, and isn't the crystal's.", "An elastically stable crystal can still have unstable vibrations.", "The values leave out spin–orbit coupling.", "The remaining notes are on the crystal's structure and ground state.", "The gap in r²SCAN is typically 20 to 30% too narrow, by our tests."], "values": {"bulk_modulus_GPa": 119, "shear_modulus_GPa": 70.4, "young_modulus_GPa": 176, "poisson_ratio": 0.25, "elastically_stable": true, "elastic_constants_GPa": {"C11": 226, "C12": 51.8, "C13": 72.5, "C22": 239, "C23": 57.7, "C33": 243, "C44": 57.0, "C55": 57.6, "C66": 78.9, "C14": -0.2, "C15": -1.4, "C16": -18.2, "C24": 2.8, "C25": -1.5, "C26": -15.6, "C34": 4.1, "C35": -3.2, "C36": 21.4, "C45": 11.4, "C46": -1.7, "C56": -6.9}, "density_g_per_cm3": 3.98, "hydrostatic_bulk_modulus_GPa": 118, "bulk_modulus_bounds_GPa": [118, 119], "shear_modulus_bounds_GPa": [67.1, 73.7], "universal_anisotropy_index": 0.5, "bulk_over_shear_modulus": 1.68, "young_moduli_along_x_y_z_GPa": [192, 215, 201], "linear_compressibilities_along_x_y_z_per_TPa": [3.01, 2.99, 2.46], "longitudinal_sound_speed_km_per_s": 7.3, "transverse_sound_speed_km_per_s": 4.21, "mean_sound_speed_km_per_s": 4.67, "debye_temperature_K": 597, "minimum_lattice_thermal_conductivity_W_per_m_K": 1.6}, "structure": {"cell": {"a": 5.537, "b": 5.578, "c": 8.358, "alpha": 70.9, "beta": 83.19, "gamma": 68.42}, "sites": [["Mg", "2i", 0.2235, 0.3318, 0.2826], ["Mg", "2i", 0.2361, 0.5594, 0.9271], ["Mg", "2i", 0.2396, 0.989, 0.0808], ["Mg", "2i", 0.2525, 0.7436, 0.5012], ["Sn", "2i", 0.229, 0.1166, 0.7173], ["N", "2i", 0.0024, 0.0922, 0.3038], ["N", "2i", 0.0074, 0.3116, 0.8849], ["N", "2i", 0.3457, 0.3399, 0.5016], ["N", "2i", 0.4973, 0.8, 0.8975]], "relaxed_in": "r²SCAN", "starting_structure": "a calculated one from the Alexandria database"}, "ground_state": {"method": "r²SCAN", "program": "dft", "energy_above_hull_meV_per_atom": 61, "magnetic_order": "none"}, "run_times": {"this_property": ["r²SCAN relaxation in a fixed cell for the elastic constants, 13 runs (18 atoms, 90 k-points): from 12 s (1 step) to 27 s (5 steps) on 16 vCPUs (AMD EPYC), summing to 3.7 min."]}}